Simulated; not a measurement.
{"formula": "HoPtGa", "space_group": "Pnma", "property": "Bader charges", "method": {"name": "r²SCAN, with Bader's analysis of the density", "program": "our DFT code", "known_error": "In our tests on ten compounds of lanthanides with 4f in the core, our DFT code's charge on the lanthanide was 0.03 to 0.08 e higher than VASP's, and no other element's differed by more."}, "notes": ["A Bader charge is not an oxidation state: in a salt it's usually smaller, and in an alloy it also counts how the atoms share the space.", "Our own script averages the atoms' charges, and gives any maximum of the density on a bond between two like atoms of a non-metal or metalloid to those atoms.", "Electrons between the atoms, as in an electride, count as an atom's unless the density has a maximum there.", "The values leave out spin–orbit coupling.", "The remaining notes are on the crystal's structure and ground state.", "Ho is calculated as trivalent, with its 4f electrons held in the core, so their moment and levels are left out. Its PAW file is pslibrary's, regenerated with an added f projector that was set by agreement with VASP.", "The ground state's values with spin–orbit coupling are our DFT code's without it, plus the changes that VASP finds in r²SCAN, since our DFT code can't add it with our PAW files that hold 4f electrons in the core."], "caution": "The crystal's structure or ground state is in some doubt; see the notes after the results.", "structure": {"cell": {"a": 6.836, "b": 4.404, "c": 7.607}, "sites": [["Ho", "4c", 0.0133, 0.25, 0.2007], ["Pt", "4c", 0.2771, 0.25, 0.9044], ["Ga", "4c", 0.1759, 0.25, 0.577]], "relaxed_in": "r²SCAN", "starting_structure": "a calculated one from the Materials Project"}, "values": {"mean_charges_e": {"Ho": 1.66, "Pt": -1.77, "Ga": 0.11}, "mean_basin_volumes_Å3": {"Ho": 15.5, "Pt": 26.1, "Ga": 15.6}}, "ground_state": {"method": "r²SCAN", "program": "our DFT code", "energy_above_hull_meV_per_atom": 0, "magnetic_order_without_4f_moments": "none"}, "notes_on_the_results": {"notes": ["The remaining notes are on the crystal's structure and ground state.", "Learned potentials relaxed some other structures of this formula and put them higher, and DFT didn't calculate them, so one may still be lower."]}, "run_times": {"this_property": ["Our DFT code, r²SCAN single point with Bader charges (12 atoms, 400 k-points): 17 s on 16 vCPUs (AMD EPYC)."]}}